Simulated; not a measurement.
{"material": "amorphous SiO₂/largely crystalline HfO₂ with an oxide layer of 50% Al and 50% Ge", "family": "dipole layers between amorphous silica and largely crystalline hafnia", "design": {"dopant": "Ge", "codopant": "Al", "share": 50}, "added_cations_1e14_per_cm2": {"Al": 3.63, "Ge": 3.63}, "method": "Learned potentials made this structure. NEP89 quenched the two films, and PET-MAD relaxed them, and then, with every mass set to 25 u, melted the middle of the stack at 5000 K, held it at 3200 K for 4.5 ps, cooled it to 1400 K in 9 ps and then to 100 K, and relaxed it. r²SCAN at 500 eV (PAW, Γ point, dipole correction) then relaxed it for up to 12 steps, towards 0.12 eV/Å. Atoms tagged 0 stayed where the potentials put them, and those tagged 2 moved as one body. The undoped stacks' and crystalline oxides' values were calculated beforehand in the DFT code, with the same PAW files. A threshold shift is the vacuum step of a blank, which is the same stack with a layer of HfO₂, less this stack's.", "check_against_measurements": "This method missed its check: for six elements, differences between mean shifts were 0.32 V off, where 0.25 was allowed and predicting no change gives 0.44. That supports a large change's direction, and not its size. The other quantities are unchecked. Measured with Al alone, in other stacks: +40 mV for each 10¹⁴/cm² (Suarez-Segovia et al., IEEE Electron Device Letters), and +0.12 V for 0.56 nm of its oxide (Zheng et al., IEEE Transactions on Electron Devices, 2022). No measured shift was compared for Ge.", "limits": "There is no silicon channel, gate metal or fixed charge, and the layer was put at the interface by hand. The potentials have no explicit long-range electrostatics. PET-MAD's energies favour large dipoles more than r²SCAN's do, so it probably exaggerates differences between layers. The slab's free faces can set its gap. The melt's height is fixed by an assumed volume for each oxide, which the added thickness mostly repeats.", "note": "This is one small glass. Its step scatters from glass to glass by 0.6 to 1.2 V, depending on the layer, so only the mean of many is a prediction. A state's shares are as the DFT code divides it among the atoms, and another division would give other shares.", "zero_of_the_shifts": "The blank only adds HfO₂ to HfO₂, which should shift nothing, yet its vacuum step lies 0.26 ± 0.05 V from that of the stack with no layer, for an unknown cause. So the zero of these shifts is unsure by about that much, and those from the blank were mostly more negative than the measured ones.", "threshold_shift_of_all_cells_V": {"mean": 0.237, "standard_error": 0.084, "cells": 124, "mean_from_the_stack_with_no_layer": 0.502}, "r2SCAN": {"vacuum_step_hafnia_less_silica_eV": -1.125, "slab_gap_eV": 4.344, "highest_filled_state_shares": {"O": 0.95, "Si": 0.01, "Hf": 0.0, "Ge": 0.02, "Al": 0.01}, "lowest_empty_state_shares": {"O": 0.4, "Si": 0.0, "Hf": 0.6, "Ge": 0.0, "Al": 0.0}, "threshold_shift_V": -0.878, "largest_force_left_eV_per_angstrom": 1.26, "dopants": {"Al": {"effective_coordination_number": 3.92, "oxygen_bond_angstrom": 1.765, "share_of_its_oxygens_on_Si": 0.27, "share_of_its_oxygens_on_Hf": 0.4}, "Ge": {"effective_coordination_number": 4.16, "oxygen_bond_angstrom": 1.771, "share_of_its_oxygens_on_Si": 0.29, "share_of_its_oxygens_on_Hf": 0.35}}, "Si_O_Si_bridges": 42, "oxygens_on_one_Si": 11, "O_O_bonds": 0}, "structure_from_the_learned_potentials": {"cell_angstrom": [10.5, 10.5, 30.0], "elements": "O O Si O Si Si Si O O O O Si O O O O O O O Si O Si O Si O Si Si O O Si O Si O O O O O Si O O Si O Si Si O O Si O O O O Si Si O O O Si O Si O O O O O O O O Si O Si Si O Hf O O Hf O Hf O O Hf O Hf O O O O O Hf Hf O O Hf O O O O Hf O O Hf O O O O O O O Hf Hf O O O O Hf O Hf O Hf Hf O O Hf Hf Hf O O Hf O O Hf O Hf O O O O Hf O Hf O O O O Ge Al O O O O Ge O O Ge Al O O Ge O O O O O Al Al O", "tags": "0111000110110110100101010110110110111100010001011111101100011000100111012211111112222121122112112121121111221221212222211222112122222111221121211111111111111111111111", "positions_angstrom": [[1.367, 3.552, 9.465], [10.397, 4.814, 11.187], [6.666, 5.193, 10.012], [5.568, 6.232, 10.569], [2.68, 0.043, 7.67], [1.785, 3.06, 7.969], [7.221, 2.867, 6.354], [5.232, 0.404, 16.475], [8.98, 9.156, 11.403], [1.906, 1.447, 7.902], [7.281, 0.558, 11.73], [5.246, 7.359, 11.676], [5.672, 4.278, 9.057], [10.467, 9.353, 15.495], [6.16, 6.696, 15.713], [3.459, 10.0, 9.016], [3.926, 5.558, 17.163], [0.466, 3.497, 7.044], [2.461, 7.602, 8.996], [3.826, 2.952, 14.581], [6.526, 1.433, 5.953], [2.838, 6.478, 16.356], [8.234, 2.994, 7.706], [7.47, 9.622, 11.02], [9.153, 5.465, 6.976], [7.497, 5.543, 12.852], [6.689, 3.388, 14.702], [6.089, 9.77, 7.187], [0.757, 1.312, 14.332], [7.902, 1.118, 13.108], [8.081, 5.749, 9.295], [0.074, 8.984, 11.319], [1.102, 2.704, 12.036], [5.876, 3.805, 6.567], [5.173, 3.876, 14.724], [0.43, 7.4, 11.399], [6.405, 8.538, 11.512], [1.238, 3.915, 10.978], [10.291, 7.312, 8.289], [7.688, 7.738, 7.764], [4.943, 3.433, 7.878], [9.222, 2.022, 12.802], [8.811, 6.591, 8.097], [9.366, 3.856, 6.824], [3.839, 0.305, 6.522], [3.94, 8.257, 11.128], [5.399, 0.698, 6.919], [2.521, 4.896, 11.234], [1.222, 5.838, 13.251], [8.95, 6.293, 12.774], [4.006, 6.486, 12.783], [10.396, 6.111, 12.115], [0.681, 5.195, 14.773], [5.242, 8.067, 8.977], [7.238, 4.676, 11.487], [0.073, 3.788, 14.299], [3.756, 8.474, 9.548], [8.5, 3.417, 5.434], [6.584, 8.789, 8.354], [3.027, 3.966, 13.547], [2.04, 5.197, 15.631], [1.533, 9.385, 7.374], [3.312, 3.668, 7.667], [7.314, 9.8, 9.403], [6.812, 2.119, 13.732], [0.505, 9.265, 9.766], [5.182, 1.82, 8.109], [0.174, 2.438, 13.356], [7.598, 4.602, 14.152], [2.892, 5.335, 12.73], [1.046, 8.33, 8.552], [0.809, 9.671, 12.602], [8.406, 9.658, 23.031], [4.908, 0.594, 24.558], [1.322, 6.838, 20.855], [10.176, 7.417, 17.011], [1.342, 9.357, 20.872], [4.95, 5.397, 19.13], [8.478, 9.355, 20.819], [4.906, 9.374, 20.886], [1.48, 0.067, 19.288], [10.153, 5.526, 22.75], [1.401, 4.407, 23.035], [3.156, 0.27, 22.747], [3.154, 5.518, 22.74], [8.318, 8.386, 16.502], [10.156, 0.275, 22.739], [6.69, 4.231, 18.972], [8.496, 5.18, 19.121], [6.655, 6.994, 24.132], [1.403, 0.592, 24.56], [3.133, 2.822, 16.017], [4.823, 0.045, 19.206], [1.401, 3.034, 24.509], [8.294, 1.531, 20.498], [10.224, 6.304, 15.343], [4.9, 3.036, 24.513], [10.108, 2.602, 20.402], [3.153, 2.992, 22.553], [3.547, 7.294, 15.186], [6.63, 2.817, 20.433], [8.402, 5.846, 24.566], [3.117, 1.176, 18.858], [10.415, 6.355, 18.95], [1.396, 4.135, 20.779], [1.46, 1.584, 20.665], [10.154, 8.249, 22.552], [6.654, 8.247, 22.549], [6.649, 8.009, 20.38], [10.155, 6.996, 24.138], [4.905, 5.844, 24.554], [5.006, 6.85, 20.65], [10.156, 2.999, 22.552], [8.36, 4.061, 20.976], [3.156, 6.991, 24.128], [3.155, 8.243, 22.544], [10.156, 1.742, 24.133], [6.656, 0.275, 22.742], [6.656, 1.74, 24.137], [3.242, 2.671, 20.383], [10.242, 1.034, 18.931], [8.406, 0.592, 24.559], [1.405, 9.657, 23.031], [3.155, 1.741, 24.137], [10.122, 7.903, 20.459], [4.917, 4.132, 20.914], [8.404, 8.288, 24.505], [3.163, 7.866, 20.514], [4.904, 8.286, 24.502], [8.407, 3.034, 24.507], [4.904, 4.403, 23.034], [6.656, 5.522, 22.743], [8.405, 4.409, 23.037], [1.708, 7.337, 17.098], [2.657, 9.883, 15.026], [6.63, 9.45, 18.947], [1.407, 8.286, 24.504], [4.906, 9.657, 23.031], [4.941, 1.528, 20.635], [8.44, 0.061, 19.101], [1.407, 5.845, 24.561], [10.115, 8.988, 18.689], [6.65, 2.996, 22.556], [9.675, 3.677, 18.858], [1.411, 5.439, 19.51], [2.972, 3.958, 17.284], [3.05, 6.152, 19.418], [3.188, 9.186, 18.974], [3.956, 3.592, 18.723], [1.511, 4.379, 18.112], [5.177, 7.442, 14.549], [8.215, 10.451, 14.159], [5.267, 9.126, 14.199], [6.649, 1.352, 16.874], [7.196, 7.103, 16.98], [8.353, 6.819, 20.436], [8.571, 6.07, 17.322], [1.117, 10.096, 14.332], [7.089, 2.896, 16.208], [6.286, 6.693, 13.059], [4.134, 1.491, 14.017], [8.195, 0.453, 16.95], [6.373, 6.857, 18.545], [4.304, 10.476, 14.88], [8.762, 9.846, 15.651], [6.51, 1.459, 18.645]]}, "structure_after_r2SCAN": {"cell_angstrom": [10.5, 10.5, 30.0], "elements": "O O Si O Si Si Si O O O O Si O O O O O O O Si O Si O Si O Si Si O O Si O Si O O O O O Si O O Si O Si Si O O Si O O O O Si Si O O O Si O Si O O O O O O O O Si O Si Si O Hf O O Hf O Hf O O Hf O Hf O O O O O Hf Hf O O Hf O O O O Hf O O Hf O O O O O O O Hf Hf O O O O Hf O Hf O Hf Hf O O Hf Hf Hf O O Hf O O Hf O Hf O O O O Hf O Hf O O O O Ge Al O O O O Ge O O Ge Al O O Ge O O O O O Al Al O", "tags": "0111000110110110100101010110110110111100010001011111101100011000100111012211111112222121122112112121121111221221212222211222112122222111221121211111111111111111111111", "positions_angstrom": [[1.367, 3.552, 9.465], [10.129, 4.903, 10.993], [6.692, 5.14, 9.981], [5.692, 6.316, 10.396], [2.68, 0.043, 7.67], [1.785, 3.06, 7.969], [7.221, 2.867, 6.354], [4.605, 0.27, 16.462], [9.034, 9.794, 11.44], [1.906, 1.447, 7.902], [6.793, 0.686, 11.636], [5.518, 7.465, 11.495], [5.672, 4.278, 9.057], [9.768, 9.388, 15.357], [5.295, 6.758, 15.578], [3.459, 10.0, 9.016], [3.131, 5.562, 17.248], [0.466, 3.497, 7.044], [2.461, 7.602, 8.996], [3.211, 2.891, 14.684], [6.526, 1.433, 5.953], [1.981, 6.506, 16.561], [8.234, 2.994, 7.706], [7.465, 9.847, 11.001], [9.153, 5.465, 6.976], [7.088, 5.438, 12.825], [6.051, 3.396, 14.656], [6.089, 9.77, 7.187], [0.208, 1.328, 14.231], [7.306, 1.256, 13.062], [8.081, 5.749, 9.295], [0.011, 9.096, 11.331], [0.556, 2.733, 11.95], [5.876, 3.805, 6.567], [4.532, 3.872, 14.765], [-0.076, 7.456, 11.376], [6.699, 8.537, 11.561], [0.946, 3.939, 10.941], [10.291, 7.312, 8.289], [7.688, 7.738, 7.764], [4.943, 3.433, 7.878], [8.666, 2.08, 12.767], [8.811, 6.591, 8.097], [9.366, 3.856, 6.824], [3.839, 0.305, 6.522], [4.074, 8.174, 11.141], [5.399, 0.698, 6.919], [2.174, 4.906, 11.428], [0.634, 5.831, 13.289], [8.544, 6.192, 12.742], [3.317, 6.391, 13.336], [9.97, 6.109, 12.037], [-0.003, 5.197, 14.783], [5.242, 8.067, 8.977], [7.061, 4.516, 11.457], [-0.525, 3.784, 14.252], [3.756, 8.474, 9.548], [8.5, 3.417, 5.434], [6.584, 8.789, 8.354], [2.289, 3.821, 13.694], [1.344, 5.227, 15.672], [1.533, 9.385, 7.374], [3.312, 3.668, 7.667], [7.314, 9.8, 9.403], [6.17, 2.29, 13.507], [0.505, 9.265, 9.766], [5.182, 1.82, 8.109], [-0.369, 2.466, 13.283], [7.019, 4.615, 14.199], [2.302, 5.252, 12.994], [1.046, 8.33, 8.552], [0.837, 9.572, 12.661], [7.596, 9.554, 23.043], [4.098, 0.489, 24.57], [0.487, 6.763, 20.851], [9.274, 7.286, 17.071], [0.531, 9.269, 20.86], [4.16, 5.359, 19.166], [7.67, 9.256, 20.859], [4.108, 9.3, 20.883], [0.755, 0.038, 19.328], [9.343, 5.422, 22.761], [0.591, 4.302, 23.047], [2.346, 0.166, 22.758], [2.344, 5.413, 22.752], [7.543, 8.322, 16.351], [9.346, 0.171, 22.75], [5.872, 4.179, 18.99], [7.688, 5.063, 19.126], [5.845, 6.889, 24.143], [0.593, 0.488, 24.571], [2.526, 2.773, 16.12], [4.06, -0.0, 19.193], [0.591, 2.93, 24.521], [7.491, 1.429, 20.48], [9.492, 6.247, 15.371], [4.09, 2.931, 24.525], [9.304, 2.497, 20.408], [2.343, 2.887, 22.565], [2.623, 7.577, 15.587], [5.838, 2.728, 20.433], [7.592, 5.741, 24.577], [2.364, 1.146, 18.876], [9.538, 6.208, 19.0], [0.567, 4.051, 20.787], [0.699, 1.513, 20.7], [9.344, 8.144, 22.564], [5.844, 8.143, 22.56], [5.826, 7.952, 20.375], [9.345, 6.892, 24.149], [4.095, 5.74, 24.566], [4.208, 6.781, 20.69], [9.346, 2.895, 22.563], [7.577, 3.965, 20.971], [2.345, 6.886, 24.14], [2.345, 8.139, 22.556], [9.346, 1.638, 24.145], [5.846, 0.17, 22.753], [5.846, 1.636, 24.148], [2.478, 2.612, 20.406], [9.49, 0.907, 18.978], [7.596, 0.488, 24.571], [0.594, 9.553, 23.042], [2.345, 1.636, 24.149], [9.265, 7.786, 20.484], [4.129, 4.046, 20.94], [7.594, 8.183, 24.516], [2.345, 7.807, 20.528], [4.094, 8.181, 24.514], [7.597, 2.93, 24.519], [4.094, 4.298, 23.046], [5.846, 5.418, 22.755], [7.595, 4.305, 23.048], [0.792, 7.226, 17.349], [1.993, 10.069, 15.354], [5.86, 9.426, 18.956], [0.597, 8.182, 24.515], [4.096, 9.552, 23.042], [4.176, 1.449, 20.644], [7.696, -0.074, 19.112], [0.597, 5.74, 24.572], [9.129, 8.816, 18.682], [5.84, 2.891, 22.568], [8.86, 3.549, 18.846], [0.598, 5.363, 19.53], [2.204, 3.939, 17.315], [2.25, 6.062, 19.508], [2.414, 9.135, 18.992], [3.141, 3.569, 18.771], [0.717, 4.346, 18.098], [4.065, 7.461, 14.616], [7.478, 10.623, 14.18], [4.376, 9.066, 14.095], [5.97, 1.275, 16.869], [6.311, 7.108, 16.893], [7.489, 6.718, 20.439], [7.652, 6.027, 17.323], [0.58, 10.124, 14.39], [6.472, 2.749, 16.093], [5.87, 6.541, 12.862], [3.573, 1.468, 14.073], [7.496, 0.354, 16.984], [5.482, 6.873, 18.484], [3.642, 10.453, 14.927], [8.059, 9.83, 15.581], [5.664, 1.468, 18.595]]}, "run_times": ["melt and quench of 2 cells with the learned potential PET-MAD, 64 runs (166 atoms): 2,075 to 5,449 s each on 4 vCPUs (AMD EPYC, Intel Xeon).", "r²SCAN relaxation, 128 runs (166 atoms): 101 to 726 s each on 16 vCPUs (AMD EPYC, Intel Xeon).", "HSE06 single point, 4 runs (166 atoms): 355 to 490 s each on 16 vCPUs (AMD EPYC)."]}